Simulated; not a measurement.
{"film": "amorphous In–Zn oxide (In:Zn = 2:1)", "defect": "an oxygen vacancy", "method": "Plane-wave PAW DFT in VASP 6.6.1, with the potentials In_d, Ga_d_GW, Zn, O and H, at 450 eV, in a periodic amorphous cell of about 72 metal atoms, made self-consistent at the one k-point (¼, ¼, ¼). Each run begins with a rough one in PBEsol, which in a charged cell gives a BRMIX warning, as it starts from neutral atoms. Every run is a single point at a structure that r²SCAN relaxed in our DFT code, in a cell that a learned potential had quenched. A defect's structure is a minimum from a search about one site. It needn't be the lowest there, nor its charge the stable one. The cell has one defect for about 100 O, and a uniform background cancels any charge. Its O are matched to the perfect film's by the least movement, which also names any vacant site, and a distance from the defect is from the nearest of that site and its H. r²SCAN and LAK are meta-GGAs, and HSE06 is a screened hybrid. A quadrupole coupling, as NMR sees it, is C_Q = eQV_zz/h, where V_zz is the largest principal value in size of the electric field gradient at the nucleus, with the atoms at rest and no spin. η is that tensor's asymmetry, from 0 to 1, and near 1 the sign of C_Q means little. Q is 2.85783 for ²H, −25.58 for ¹⁷O, 772 for ¹¹⁵In, 107 for ⁷¹Ga and 122 for ⁶⁷Zn, in mb (Pyykkö, Mol. Phys. 116, 1328, 2018), the last good to 8%. The cores are frozen, so their polarisation is left out. The atoms described are any H, any hydroxyl's O, the nearest metal to any H on metal and, where electrons are trapped, the nearby metal or pair of metals whose spheres gain most s electrons in r²SCAN. Beside an H, those must also match the metals that hold the electrons in our DFT code. If that leaves no O or no metal, the most changed one is added, which is that within 4 Å whose 1s level the defect moves most, up or down. In, Ga and Zn count as bonded to O within 2.65, 2.35 and 2.5 Å, and to H within 2.45, 2.2 and 2.25, and H to O within 1.3.", "film's_making": "The film is modelled by 8 cubic, periodic and stoichiometric cells of 168 atoms, with no surface and no hydrogen of their own. A learned potential cooled each from a melt, at 30 K/ps from 1,900 to 700 K, at no pressure. Most compositions were cooled more slowly, but those like this one then tend to crystallise. r²SCAN relaxed the cells to zero pressure, though a cube keeps a shear stress of about 1 GPa, and aged them: it put a vacancy (neutral, and +2) or a proton at each O, or a hydride beside each metal atom, relaxed, undid that and relaxed again, and kept any form that was over 0.04 eV lower with no O–O or metal–metal bond. A wider search can still find lower ones. A sputtered or ALD film isn't made so, and its structure may differ.", "known_errors": "Against PySCF's r²SCAN with all electrons in 11 small molecules, the gradients at In, Ga and Zn were on average 10 to 12% too small with the usual potentials, and 2 to 4% with semicore ones, which free the next s and p shells. With either they were about 4% too small at O, and 3% too large at H. In four cells of amorphous InGaZnO₄, semicore potentials raised In's by 10%, Ga's by 9% and Zn's by 4%. No value here is corrected for that. In five defects' cells with the usual potentials, a cutoff of 600 eV or four k-points moved an element's in r²SCAN by under 1% on average. No larger cell was tried, and no second code has repeated a film.", "lab_check": "Against seven measured couplings of Zn, Ga and O in crystalline oxides and hydroxides, r²SCAN's median miss was 20%, which misses our bar of 15%, LAK's 20% and HSE06's 18%. r²SCAN's were 20 to 26% too small at three Ga, 43% at the one Zn, and up to 17% too large at three O. With semicore potentials, which we tried afterwards, its median miss was 18%. We found none at In or H, or in a film.", "series": "Quadrupole couplings: oxygen vacancies in amorphous In–Zn oxide (In:Zn = 2:1)", "cell": {"name": "cell 6, site 158", "atoms_with_no_defect": "In48 Zn24 O96", "side_Å": 13.01, "film's_density_g/cm³": 6.48}, "charge": "0", "metals_about_the_vacant_site_in_the_perfect_film": "In3", "atoms_within_4_Å_of_the_defect_or_described_below,_by_their_numbers_in_this_cell,_xyz_in_Å": "the vacant site: 0.00 0.00 0.00; In 3: 0.58 0.42 1.74; In 11: 1.75 0.43 -0.79; O 139: -1.36 -0.79 1.39; In 1: -2.12 -1.27 -0.55; O 131: -0.60 -2.34 -1.57; O 150: -0.94 2.07 1.80; Zn 51: 1.14 -2.74 -0.67; O 94: 1.00 0.73 -2.81; Zn 55: -0.35 -0.72 -2.98; O 134: -2.12 -0.01 -2.28; O 147: 2.45 -1.46 -1.53; O 137: 3.14 -0.19 0.82; O 143: 0.85 -3.00 1.20; In 15: -2.71 0.85 1.92; Zn 54: -1.58 3.12 0.22; O 152: 1.43 -0.81 3.22; O 111: 2.80 2.22 -1.17; O 78: -0.69 3.56 -1.47; In 45: -1.25 -3.28 1.90", "about_this_form": ["In r²SCAN this form's highest filled level lies 0.3 to 0.7 eV under the conduction edge. "], "nuclei": [{"nucleus": "¹⁷O of atom 139", "is": "the most changed O within 4 Å", "neighbours_(and_how_many_O_each_metal_has)": "In at 2.14 Å (5 O), In at 2.19 Å (5 O), In at 2.31 Å (4 O), In at 2.54 Å (6 O)", "from_the_defect_Å": 2.1, "in_the_perfect_film": "Zn at 2.16 Å (4 O), In at 2.26 Å (6 O), In at 2.32 Å (6 O), In at 2.32 Å (6 O)", "moved_from_there_Å": 0.88, "in_the_perfect_film_in_r²SCAN": {"C_Q_MHz": -2.86, "η": 0.57}, "C_Q_MHz": {"r²SCAN": 2.97, "LAK": 2.91, "HSE06": 3.26}, "η": {"r²SCAN": 0.34, "LAK": 0.37, "HSE06": 0.32}}, {"nucleus": "¹¹⁵In of atom 3", "is": "a metal with a share of the trapped electrons", "neighbours": "O at 2.11, 2.25, 2.31 and 2.43 Å; nearest metal In at 2.78 Å", "from_the_defect_Å": 1.88, "in_the_perfect_film": "O at 2.08, 2.09, 2.26, 2.26, 2.32 and 2.51 Å; nearest metal In at 3.26 Å", "moved_from_there_Å": 0.38, "s_electrons_gained_in_r²SCAN": 0.13, "in_the_perfect_film_in_r²SCAN": {"C_Q_MHz": -308, "η": 0.29}, "C_Q_MHz": {"r²SCAN": -269, "LAK": -276, "HSE06": -289}, "η": {"r²SCAN": 0.61, "LAK": 0.61, "HSE06": 0.62}}, {"nucleus": "¹¹⁵In of atom 11", "is": "a metal with a share of the trapped electrons", "neighbours": "O at 2.12, 2.15, 2.18 and 2.22 Å; nearest metal In at 2.78 Å", "from_the_defect_Å": 1.96, "in_the_perfect_film": "O at 2.09, 2.10, 2.10, 2.14 and 2.15 Å; nearest metal Zn at 3.25 Å", "moved_from_there_Å": 0.17, "s_electrons_gained_in_r²SCAN": 0.1, "in_the_perfect_film_in_r²SCAN": {"C_Q_MHz": 133, "η": 0.49}, "C_Q_MHz": {"r²SCAN": -147, "LAK": -156, "HSE06": -160}, "η": {"r²SCAN": 0.49, "LAK": 0.4, "HSE06": 0.44}}], "other_atoms_within_4_Å": {"columns": "the atom (and its neighbours), its distance from the defect in Å, C_Q in MHz in the perfect film in r²SCAN, the same here in r²SCAN, LAK and HSE06, and η here in r²SCAN", "rows": ["In 1 (5 O) 2.54 -219 218 214 230 0.24", "O 131 (In2Zn2) 2.88 -2.40 2.95 2.78 3.12 0.70", "O 150 (In3Zn) 2.90 2.19 1.40 1.39 1.52 0.32", "Zn 51 (4 O) 3.05 -17.1 -17.7 -18.0 -18.5 0.79", "O 94 (In3Zn, was In2Zn) 3.07 2.89 3.16 2.93 3.25 0.61", "Zn 55 (4 O) 3.09 27.6 26.4 27.0 26.6 0.38", "O 134 (In3Zn) 3.12 4.97 4.87 4.45 5.19 0.24", "O 147 (In2Zn2) 3.24 -2.26 -2.74 -2.50 -2.95 0.57", "O 137 (In3Zn, was In4) 3.25 2.45 2.65 2.46 2.89 0.51", "O 143 (In3Zn) 3.34 2.90 3.41 3.18 3.61 0.59", "In 15 (5 O, was 6 O) 3.43 176 234 231 247 0.69", "Zn 54 (4 O) 3.50 -15.8 -16.6 -16.9 -17.5 0.45", "O 152 (In3Zn) 3.62 3.59 3.76 3.45 3.99 0.70", "O 111 (In4) 3.76 3.17 2.74 2.55 3.00 0.32", "O 78 (In2Zn2) 3.91 1.88 1.87 1.75 2.00 0.94", "In 45 (6 O) 3.99 -174 -223 -221 -234 0.41"]}, "run_times": ["r²SCAN ground state, with core levels and field gradients, in VASP, 2 runs (167 to 168 atoms): 444 to 589 s each on 16 vCPUs (AMD EPYC, Intel Xeon).", "LAK ground state, with core levels and field gradients, in VASP (167 atoms): 548 s on 16 vCPUs (AMD EPYC).", "HSE06 ground state, with core levels and field gradients, in VASP (167 atoms): 1,830 s on 16 vCPUs (Intel Xeon)."]}